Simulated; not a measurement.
{"formula": "AgTe2Se", "space_group": "I4/mmm", "property": "optical response and colour of a metal", "method": {"name": "r²SCAN+rVV10", "program": "dft", "known_error": "In our tests on 21 metals, its reflectance near 633 nm missed the measured one by 4 percentage points in the median, but by 19 to 28 in copper, TiN and AuAl₂, and in an earlier test by 38 in VN."}, "notes": ["The spectrum is that of independent particles, without local fields or spin–orbit coupling. The free electrons' damping isn't calculated, but taken as 0.1 eV. The transitions between bands are smeared by 0.1 eV, and their lifetimes, which would smooth peaks and dips, are left out.", "A reflectance is a flat surface's at normal incidence, and the colour is that of its mirror reflection in daylight. They and ε are means over polarisations. The film is free-standing and has that mean ε, and the sunlight is AM1.5G. The sphere is far smaller than the wavelength, and a value for a range is a mean over photon energy.", "r²SCAN+rVV10 puts the filled d bands of Ag too high, so any transitions from them begin too low, in a true metal by some tenths of an eV.", "The lowest plasmon is taken as the first energy at which ε₁ rises through zero with an ε₂ under 2, or under 5 if that zero is sharp. The strongest peak of energy loss can lie far higher."], "values": {"unscreened_plasma_energy_of_free_electrons_eV": 6.98, "least_unscreened_plasma_energy_over_polarisations_eV": 6.41, "polarisation_of_plasmon_and_onset": "across c", "lowest_plasmon_eV": 3.09, "interband_onset_eV": null, "width_of_clear_window_above_plasmon_eV": 0.0, "reflectance_percent": {"450 nm": 73, "550 nm": 87, "633 nm": 89, "650 nm": 89}, "permittivity_at_633_nm": {"ε1": -18, "ε2": 5.3}, "interband_ε2": {"0.5 eV": 131, "0.75 eV": 73, "1 eV": 35, "1.25 eV": 17, "1.5 eV": 9.1, "2 eV": 4.4, "3 eV": 2.0, "5 eV": 4.6}, "plasmonic_quality_−ε1/ε2_at_633_nm": 3.5, "colour_CIELAB": {"L*": 95, "a*": -4, "b*": 11, "C*": 12}, "sunlight_absorbed_by_an_opaque_piece_percent": 16, "daylight_through_a_10_nm_film_percent": 48, "width_of_hyperbolic_range_eV": 0.0, "absorption_of_a_small_sphere_in_water_um2_per_um3": {"400 to 700 nm": 42, "700 to 1350 nm": 1.2}, "mean_interband_ε2_from_800_to_2500_nm": 48}, "structure": {"cell": {"a": 5.788, "c": 6.083}, "sites": [["Ag", "2a", 0, 0, 0], ["Te", "4c", 0, 0.5, 0], ["Se", "2b", 0, 0, 0.5]], "relaxed_in": "r²SCAN+rVV10", "starting_structure": "a calculated one from the Alexandria database"}, "ground_state": {"method": "r²SCAN+rVV10", "program": "dft", "energy_above_hull_meV_per_atom": 19, "magnetic_order": "none"}, "notes_on_the_results": {"notes": ["The free electrons' plasma energy is 6.98 eV (7.2 across c and 6.4 along c). The plasmon is given for light polarised across c, where the crystal conducts best. With the transitions between bands, the lowest plasmon lies at 3.09 eV, where that polarisation's ε₁ rises through zero and ε₂, with the free electrons' part, is 2.2. With such a loss a zero counts only if its width is under a fifth of its energy, and this one's width is 0.32 eV. By axis, the lowest plasmons are: 3.09 eV across c and 3.27 eV along c.", "Up to 8 eV, the mean ε₂ of the transitions between bands has local peaks of 11 at 4.0 eV and 5.3 at 6.1 eV. For light polarised across c, the ε₂ of the transitions between bands is already over 1 at 0.3 eV, the lowest energy that is looked at, so no onset is given. It is over 1 at the plasmon, so no clear window, in which it would stay under 1, opens there.", "At 633 nm, depending on the polarisation, it reflects 90% across c and 86% along c, a contrast of 4 points.", "Between 0.5 and 5 eV, a small sphere of it in water absorbs with its most prominent peak at 2.85 eV, where its cross-section for each volume is 143 μm² per μm³ and ε is −3.4 + 1.9i for the polarisation that absorbs most. The sphere's plasmon needs ε₁ near −3.5 and a small ε₂.", "From 4.29 eV to 4.50 eV, ε₁ is negative for one polarisation and positive for another, and that is the widest of several such stretches. But to count as hyperbolic it has to be larger in size than ε₂ in both, and no such range is 0.05 eV wide. Within that stretch it comes nearest at 4.40 eV, where ε is −4.8 + 6.4i across c and 0.91 + 6.5i along c."]}, "run_times": {"this_property": ["r²SCAN+rVV10 single point with independent-particle optics (4 atoms, 576 k-points, 288-point k-mesh for the optics, 64 bands, k·p interpolation between the k-points): 27 s on 4 vCPUs (AMD EPYC)."]}}